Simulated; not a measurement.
{"formula": "C18H13N5", "space_group": "P-1", "property": "electric field gradients and quadrupole couplings", "method": {"name": "r²SCAN+rVV10", "program": "dft", "known_error": "In our tests on 74 crystals, 83 quadrupole couplings of various elements lay typically 10% from the measured ones, and within 25% four times in five, though small ones can be far off."}, "notes": ["The gradients are for atoms at rest. Vzz is the tensor's principal value of largest size. A coupling is the size of eQVzz/h, for the isotope's tabulated quadrupole moment Q (Stone, IAEA, INDC(NDS)-0833, 2021). A site's number counts its element's sites in the structure's order.", "Our tests had no ²H, and no ¹⁴N in a molecule. Where water or a CH₃, NH₃ or NH₄ group turns, a measured coupling is an average, and can be far smaller."], "caution": "The crystal's structure or ground state is in some doubt; see the notes after the results.", "values": {"sites": {"C1": {"Vzz_1e21_V_per_m2": -1.78, "asymmetry": 0.52}, "C2": {"Vzz_1e21_V_per_m2": 3.45, "asymmetry": 0.4}, "C3": {"Vzz_1e21_V_per_m2": -1.82, "asymmetry": 0.4}, "C4": {"Vzz_1e21_V_per_m2": -3.31, "asymmetry": 0.05}, "C5": {"Vzz_1e21_V_per_m2": -1.77, "asymmetry": 0.37}, "C6": {"Vzz_1e21_V_per_m2": 3.15, "asymmetry": 0.36}, "C7": {"Vzz_1e21_V_per_m2": -3.38, "asymmetry": 0.05}, "C8": {"Vzz_1e21_V_per_m2": -1.9, "asymmetry": 0.57}, "C9": {"Vzz_1e21_V_per_m2": -3.39, "asymmetry": 0.03}, "C10": {"Vzz_1e21_V_per_m2": -3.27, "asymmetry": 0.03}, "C11": {"Vzz_1e21_V_per_m2": 2.92, "asymmetry": 0.17}, "C12": {"Vzz_1e21_V_per_m2": 2.57, "asymmetry": 0.04}, "C13": {"Vzz_1e21_V_per_m2": 2.96, "asymmetry": 0.22}, "C14": {"Vzz_1e21_V_per_m2": 3.1, "asymmetry": 0.16}, "C15": {"Vzz_1e21_V_per_m2": -2.71, "asymmetry": 0.67}, "C16": {"Vzz_1e21_V_per_m2": 3.2, "asymmetry": 0.12}, "C17": {"Vzz_1e21_V_per_m2": 1.91, "asymmetry": 0.39}, "C18": {"Vzz_1e21_V_per_m2": 2.26, "asymmetry": 0.36}, "H1": {"Vzz_1e21_V_per_m2": 2.69, "asymmetry": 0.08, "isotope": "2H", "quadrupole_coupling_size_MHz": 0.186, "highest_NQR_line_MHz": 0.143}, "H2": {"Vzz_1e21_V_per_m2": 2.72, "asymmetry": 0.07, "isotope": "2H", "quadrupole_coupling_size_MHz": 0.188, "highest_NQR_line_MHz": 0.144}, "H3": {"Vzz_1e21_V_per_m2": 2.75, "asymmetry": 0.07, "isotope": "2H", "quadrupole_coupling_size_MHz": 0.19, "highest_NQR_line_MHz": 0.146}, "H4": {"Vzz_1e21_V_per_m2": 2.75, "asymmetry": 0.06, "isotope": "2H", "quadrupole_coupling_size_MHz": 0.19, "highest_NQR_line_MHz": 0.146}, "H5": {"Vzz_1e21_V_per_m2": 2.73, "asymmetry": 0.08, "isotope": "2H", "quadrupole_coupling_size_MHz": 0.189, "highest_NQR_line_MHz": 0.145}, "H6": {"Vzz_1e21_V_per_m2": 2.92, "asymmetry": 0.06, "isotope": "2H", "quadrupole_coupling_size_MHz": 0.202, "highest_NQR_line_MHz": 0.154}, "H7": {"Vzz_1e21_V_per_m2": 2.89, "asymmetry": 0.04, "isotope": "2H", "quadrupole_coupling_size_MHz": 0.2, "highest_NQR_line_MHz": 0.152}, "H8": {"Vzz_1e21_V_per_m2": 2.73, "asymmetry": 0.07, "isotope": "2H", "quadrupole_coupling_size_MHz": 0.189, "highest_NQR_line_MHz": 0.145}, "H9": {"Vzz_1e21_V_per_m2": 2.91, "asymmetry": 0.1, "isotope": "2H", "quadrupole_coupling_size_MHz": 0.201, "highest_NQR_line_MHz": 0.156}, "H10": {"Vzz_1e21_V_per_m2": 2.69, "asymmetry": 0.05, "isotope": "2H", "quadrupole_coupling_size_MHz": 0.186, "highest_NQR_line_MHz": 0.142}, "H11": {"Vzz_1e21_V_per_m2": 2.89, "asymmetry": 0.05, "isotope": "2H", "quadrupole_coupling_size_MHz": 0.2, "highest_NQR_line_MHz": 0.152}, "H12": {"Vzz_1e21_V_per_m2": 2.65, "asymmetry": 0.07, "isotope": "2H", "quadrupole_coupling_size_MHz": 0.183, "highest_NQR_line_MHz": 0.141}, "H13": {"Vzz_1e21_V_per_m2": 2.87, "asymmetry": 0.09, "isotope": "2H", "quadrupole_coupling_size_MHz": 0.198, "highest_NQR_line_MHz": 0.153}, "N1": {"Vzz_1e21_V_per_m2": -8.19, "asymmetry": 0.13, "Vzz_axis": "towards a neighbouring C", "isotope": "14N", "quadrupole_coupling_size_MHz": 4.05, "highest_NQR_line_MHz": 3.17}, "N2": {"Vzz_1e21_V_per_m2": -8.15, "asymmetry": 0.08, "Vzz_axis": "towards a neighbouring C", "isotope": "14N", "quadrupole_coupling_size_MHz": 4.03, "highest_NQR_line_MHz": 3.1}, "N3": {"Vzz_1e21_V_per_m2": -8.28, "asymmetry": 0.12, "Vzz_axis": "towards a neighbouring C", "isotope": "14N", "quadrupole_coupling_size_MHz": 4.09, "highest_NQR_line_MHz": 3.2}, "N4": {"Vzz_1e21_V_per_m2": -8.57, "asymmetry": 0.1, "Vzz_axis": "towards a neighbouring C", "isotope": "14N", "quadrupole_coupling_size_MHz": 4.24, "highest_NQR_line_MHz": 3.29}, "N5": {"Vzz_1e21_V_per_m2": -10.1, "asymmetry": 0.01, "Vzz_axis": "at 82° to its shortest bond (to C)", "isotope": "14N", "quadrupole_coupling_size_MHz": 4.98, "highest_NQR_line_MHz": 3.74}}}, "structure": {"cell": {"a": 7.183, "b": 7.982, "c": 13.147, "alpha": 74.28, "beta": 88.42, "gamma": 80.87}, "sites": [["C", "2i", -0.0046, 0.1262, 0.2487], ["C", "2i", 0.0004, 0.4369, 0.2324], ["C", "2i", 0.0389, 0.2921, 0.191], ["C", "2i", 0.0371, 0.9786, 0.2068], ["C", "2i", 0.0806, 0.5833, 0.6683], ["C", "2i", 0.0872, 0.8928, 0.6525], ["C", "2i", 0.121, 0.4366, 0.6254], ["C", "2i", 0.1248, 0.7484, 0.6109], ["C", "2i", 0.1226, 0.3112, 0.0901], ["C", "2i", 0.2096, 0.7679, 0.5103], ["C", "2i", 0.3211, 0.7873, 0.9619], ["C", "2i", 0.3913, 0.4007, 0.3573], ["C", "2i", 0.402, 0.059, 0.8417], ["C", "2i", 0.4011, 0.2188, 0.3809], ["C", "2i", 0.4581, 0.7848, 0.7891], ["C", "2i", 0.4525, 0.4898, 0.259], ["C", "2i", 0.474, 0.5998, 0.8136], ["C", "2i", 0.4737, 0.1266, 0.3094], ["H", "2i", 0.0333, 0.5641, 0.1884], ["H", "2i", 0.1222, 1.0196, 0.6093], ["H", "2i", 0.2241, 0.8788, 0.9938], ["H", "2i", 0.25, 0.677, 0.9605], ["H", "2i", 0.3171, 0.1143, 0.8982], ["H", "2i", 0.3358, 0.472, 0.4135], ["H", "2i", 0.3525, 0.147, 0.4566], ["H", "2i", 0.3578, 0.1399, 0.7626], ["H", "2i", 0.4276, 0.526, 0.889], ["H", "2i", 0.444, 0.7363, 1.0152], ["H", "2i", 0.4402, 0.6322, 0.2383], ["H", "2i", 0.4492, 0.9329, 0.1463], ["H", "2i", 0.477, 0.9855, 0.3306], ["N", "2i", 0.0735, 0.8584, 0.1726], ["N", "2i", 0.1547, 0.3173, 0.5903], ["N", "2i", 0.1881, 0.3257, 0.0074], ["N", "2i", 0.2756, 0.7842, 0.4277], ["N", "2i", 0.3724, 0.8784, 0.8563]], "relaxed_in": "r²SCAN+rVV10", "starting_structure": "a measured one from the Crystallography Open Database"}, "ground_state": {"method": "r²SCAN+rVV10", "program": "dft", "energy_above_hull_meV_per_atom": 294, "magnetic_order": "none"}, "notes_on_the_results": {"notes": ["By Löwdin's projections, N3's p orbital along the axis of Vzz holds 1.49 electrons, and the two across it 1.10 each on average; N4's p orbital along the axis of Vzz holds 1.49 electrons, and the two across it 1.08 each on average; N5's p orbital along the axis of Vzz holds 1.61 electrons, and the two across it 1.16 each on average. These counts move charge from anions to cations, so they compare only between sites with like neighbours, and to about 0.03 electron. In our tests such counts followed large changes of a gradient, but not always those of about 10%.", "The remaining notes are on the crystal's structure and ground state.", "In our tests on crystals of molecules, so narrow a gap in r²SCAN+rVV10 was typically 25 to 40% narrower than HSE06's, which may itself be too narrow."]}, "run_times": {"this_property": ["r²SCAN+rVV10 single point with electric field gradients (72 atoms, 72 k-points): 26 s on 16 vCPUs (AMD EPYC).", "r²SCAN+rVV10 single point (72 atoms, 72 k-points): 75 s on 16 vCPUs (Intel Xeon).", "Together these used 27 vCPU-minutes."]}}